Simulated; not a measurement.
{"formula": "Sr4Mn2O7", "space_group": "P2_1/c", "property": "band gap and magnetic moments under pressure", "method": {"name": "r²SCAN+U (U = 1.7 eV on Mn), from cells of slightly less and more volume with the shape and atoms relaxed, at 0 K", "program": "dft", "known_error": "In our tests of r²SCAN on nine mostly stiff crystals without moments, the gap's dE/d ln V was on average 1.0 eV from the measured one and its dE/dP 7 meV per GPa, though a soft crystal's error per GPa can be many times that, and those tests say nothing of a magnet's slopes."}, "notes": ["The remaining notes are on the crystal's structure and ground state.", "In our tests on oxides, the gap in r²SCAN with a U missed measured ones by 0.5 eV on average, and was about as often too wide as too narrow.", "r²SCAN+U can choose the wrong magnetic order, or give one to a crystal that really has none."], "structure": {"cell": {"a": 6.836, "b": 5.463, "c": 10.727, "beta": 113.2}, "sites": [["Sr", "4e", 0.2937, 0.2263, 0.205], ["Sr", "4e", 0.2945, 0.7357, 0.4433], ["Mn", "4e", 0.0008, 0.2538, 0.8775], ["O", "2a", 0, 0, 0], ["O", "4e", 0.0025, 0.5247, 0.7734], ["O", "4e", 0.3105, 0.7243, 0.1899], ["O", "4e", 0.3118, 0.2354, 0.465]], "relaxed_in": "r²SCAN+U (U = 1.7 eV on Mn)", "starting_structure": "a guess, made by putting other elements into another crystal's structure, and relaxing or resizing it with learned potentials"}, "values": {"gap_slope_with_pressure_meV_per_GPa": 13.2, "gap_slope_with_log_volume_eV": -1.39, "least_direct_gap_slope_with_log_volume_eV": -1.32, "log_moment_slope_with_log_volume": 0.21, "hydrostatic_bulk_modulus_GPa": 105}, "ground_state": {"method": "r²SCAN+U", "program": "dft", "energy_above_hull_meV_per_atom": 0, "band_gap_eV": 2.55, "magnetic_order": "antiferromagnetic"}, "notes_on_the_results": {"notes": ["With 2% less and more volume (steps of 0.02 in ln V), and the shape and atoms relaxed, in the same magnetic order, the pressure changes by +2.19 and −2.02 GPa, which is a bulk modulus of 105 GPa. Each 1% of volume changes a by 0.25%, b by 0.41% and c by 0.36%, and the angles too.", "The r²SCAN+U gap changes by +26 meV when squeezed and by −29 meV when stretched, so dE/d ln V is −1.39 eV and dE/dP is 13.2 meV per GPa.", "The least direct gap changes by +25 meV when squeezed and by −28 meV when stretched, so its dE/d ln V is −1.32 eV and its dE/dP is 12.5 meV per GPa.", "The integral of the spin density's size, which is 0.64 μB per atom, changes by −0.42% when squeezed and by +0.42% when stretched, so d ln m/d ln V is 0.21."]}, "run_times": {"this_property": ["r²SCAN+U relaxation in a fixed cell, 7 runs (26 atoms, 120 k-points, spin-polarised): from 50 s (1 step) to 2.0 min (4 steps) on 16 vCPUs (AMD EPYC), summing to 11 min.", "r²SCAN+U single point with band energies, 3 runs (26 atoms, 120 k-points, bands at 55 k-points, spin-polarised): 59 to 80 s each on 16 vCPUs (AMD EPYC), summing to 3.4 min.", "Together these used 3.8 vCPU-hours."]}}